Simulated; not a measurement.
{"formula": "Cs2TcF6", "space_group": "P-3m1", "property": "dielectric response", "method": {"name": "r²SCAN finite displacements for the vibrations and the Born charges, by forces and Berry phases, and HSE06 perturbation theory for the electronic permittivity, at 0 K, in its magnetic order and averaged over that order's domains", "program": "dft", "known_error": "In our tests of this method on magnetic insulators in which HSE06 gave a value, most of them with a U, the electronic permittivity was typically 5% from the measured one (12 crystals, whose mean errors reached 10%), and the static one typically 7% (15, many measured at room temperature, whose mean errors reached 21%), but no tested crystal had a moment on a 4d or 5d metal."}, "notes": ["Perturbation theory here doesn't take r²SCAN with spin, so the electronic permittivity is HSE06's, on the same structure.", "The indices and the reflectance, at normal incidence, hold well below the gap and above the vibrations, and the polarisability is by Clausius and Mossotti's relation. A single permittivity is a mean over directions, and the single index and the reflectance follow from the mean electronic permittivity. The principal indices are listed lowest first, and the birefringence is their spread.", "Tensors have x along a and y in the plane of a and b, and a Born tensor is that of the atom at its site's listed position, with a row for each direction of the field.", "The listed frequencies are harmonic, at Γ and transverse, with each degenerate set given once. Stability away from Γ wasn't calculated.", "The remaining notes are on the crystal's structure and ground state.", "r²SCAN can choose the wrong magnetic order, or give one to a crystal that really has none."], "caution": "The crystal's structure or ground state is in some doubt; see the notes after the results.", "values": {"static_permittivity": 6.09, "electronic_permittivity": 2.33, "ionic_permittivity": 3.77, "refractive_index": 1.53, "principal_refractive_indices": [1.506, 1.535, 1.535], "birefringence": 0.03, "reflectance_below_the_gap": 0.043, "electronic_polarisability_Å3_per_formula_unit": 12.4, "static_permittivity_tensor": [[5.93, 0, 0], [0, 5.93, 0], [0, 0, 6.41]], "electronic_permittivity_tensor": [[2.36, 0, 0], [0, 2.36, 0], [0, 0, 2.27]], "born_charges_e": [{"site": "Cs", "mean": 1.4, "tensor": [[1.44, 0, 0], [0, 1.44, 0], [0, 0, 1.32]]}, {"site": "Tc", "mean": 3.84, "tensor": [[3.98, 0, 0], [0, 3.98, 0], [0, 0, 3.57]]}, {"site": "F", "mean": -1.11, "tensor": [[-1.33, 0.33, 0.51], [0.33, -0.95, -0.3], [0.52, -0.3, -1.04]]}], "infrared_active_frequencies_cm-1": [70, 89, 195, 233, 263, 537, 546], "permittivity_that_each_adds": [1.14, 1.87, 0.01, 0.07, 0.14, 0.17, 0.38], "other_optical_frequencies_cm-1": [58, 69, 85, 95, 217, 224, 227, 504, 588], "highest_polar_longitudinal_frequency_cm-1": 611}, "structure": {"cell": {"a": 6.264, "c": 4.984}, "sites": [["Cs", "2d", "1/3", "2/3", 0.2972], ["Tc", "1a", 0, 0, 0], ["F", "6i", 0.1496, 0.8504, 0.7842]], "relaxed_in": "r²SCAN", "starting_structure": "a measured one from the Crystallography Open Database"}, "ground_state": {"method": "r²SCAN", "program": "dft", "energy_above_hull_meV_per_atom": 0, "magnetic_order": "antiferromagnetic"}, "notes_on_the_results": {"notes": ["Of the 3.77 that the ions add to the mean permittivity, 1.87 comes from the vibration at 89 cm⁻¹ (kinetic energy 44% Cs, 31% F and 25% Tc), 1.14 from that at 70 cm⁻¹ (44% Cs, 29% F and 26% Tc) and 0.38 from that at 546 cm⁻¹ (67% F and 33% Tc). The polar vibrations' mean frequency, weighted by what each adds and taken over inverse squares, is 89 cm⁻¹.", "The lowest optical vibration's kinetic energy is 100% Cs, and the highest one's 100% F.", "The structure's symmetry forbids piezoelectricity.", "For comparison, the crystal was relaxed again and calculated wholly in PBEsol, with a U of 3.5 eV on Tc. Its volume there is 0.8% smaller. Its gap on the k-mesh is then 3.63 eV. That gives a mean electronic permittivity of 2.48 and a static one of 7.34, with the lowest vibration at 51 cm⁻¹. That relaxation, and any run in PBEsol with phonons or Berry phases, count in this record's times, but not in its values.", "The remaining notes are on the crystal's structure and ground state.", "An estimate puts this formula's other structure higher. It rests on a stored DFT result in the DFT code's r²SCAN.", "Without a U, the gap in r²SCAN of a compound with moments on an open d shell can be several times too narrow."]}, "run_times": {"this_property": ["r²SCAN finite-difference Γ-point phonons with their ground state (18 atoms, 45 k-points, spin-polarised): 2.3 min on 16 vCPUs (AMD EPYC).", "r²SCAN single point with Berry-phase polarisation, 17 runs (18 atoms, 5×5×5 k-mesh, spin-polarised): 13 to 42 s each on 16 vCPUs (AMD EPYC), summing to 8.7 min.", "HSE06 single point (18 atoms, 18 k-points, spin-polarised): 25 s on 16 vCPUs (AMD EPYC).", "HSE06 DFPT permittivity and Born charges with their ground state (18 atoms, 18 k-points, further k-points of its own for the field's response, spin-polarised): 2.6 min on 32 vCPUs (AMD EPYC).", "PBEsol+U single point (18 atoms, 36 k-points, spin-polarised): 15 s on 4 vCPUs (AMD EPYC).", "PBEsol+U single point (18 atoms, 144 k-points, spin-polarised): 12 s on 16 vCPUs (AMD EPYC).", "PBEsol+U relaxation (18 atoms, 36 k-points, spin-polarised, 5 steps): 11 s on 16 vCPUs (AMD EPYC).", "PBEsol+U single point with band energies, 2 runs (18 atoms, 144 k-points, spin-polarised): 12 s (bands at 10 k-points) and 25 s (bands at 65 k-points) on 16 vCPUs (AMD EPYC).", "PBEsol+U DFPT Γ-point phonons, permittivity and Born charges with their ground state (18 atoms, 36 k-points, further k-points of its own for the field's response, spin-polarised): 60 s on 16 vCPUs (AMD EPYC).", "Together these used 5.0 vCPU-hours."]}}